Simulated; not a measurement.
{"formula": "SrMgRhZn2", "space_group": "P4/mmm", "property": "electric field gradients and quadrupole couplings", "method": {"name": "r²SCAN", "program": "dft", "known_error": "In our tests on 74 crystals, 83 quadrupole couplings of various elements lay typically 10% from the measured ones, and within 25% four times in five, though small ones can be far off."}, "notes": ["The gradients are for atoms at rest. Vzz is the tensor's principal value of largest size. A coupling is the size of eQVzz/h, for the isotope's tabulated quadrupole moment Q (Stone, IAEA, INDC(NDS)-0833, 2021)."], "caution": "Some of these results are doubtful; see the notes after them.", "structure": {"cell": {"a": 4.864, "c": 4.844}, "sites": [["Sr", "1a", 0, 0, 0], ["Mg", "1c", 0.5, 0.5, 0], ["Rh", "1d", 0.5, 0.5, 0.5], ["Zn", "2e", 0, 0.5, 0.5]], "relaxed_in": "r²SCAN", "starting_structure": "a calculated one from the Alexandria database"}, "values": {"sites": {"Sr": {"Vzz_1e21_V_per_m2": -0.23, "asymmetry": 0.0, "isotope": "87Sr", "quadrupole_coupling_size_MHz": 1.67, "highest_NQR_line_MHz": 0.279}, "Mg": {"Vzz_1e21_V_per_m2": -3.53, "asymmetry": 0.0, "isotope": "25Mg", "quadrupole_coupling_size_MHz": 17.0, "highest_NQR_line_MHz": 5.1}, "Rh": {"Vzz_1e21_V_per_m2": 6.53, "asymmetry": 0.0}, "Zn": {"Vzz_1e21_V_per_m2": -11.9, "asymmetry": 0.09, "Vzz_axis": "at right angles to c (towards a neighbouring Rh)", "isotope": "67Zn", "quadrupole_coupling_size_MHz": 35.1, "highest_NQR_line_MHz": 10.5}}}, "ground_state": {"method": "r²SCAN", "program": "dft", "energy_above_hull_meV_per_atom": 87, "magnetic_order": "none"}, "notes_on_the_results": {"notes": ["Among the atoms of Zn, Vzz lies along 2 different directions.", "At Sr, Mg and Rh, a coarser mesh of k-points may change the gradient by up to a quarter, or by 0.04 × 10²¹ V/m² where it is small."]}, "run_times": {"this_property": ["r²SCAN single point with electric field gradients, 2 runs (5 atoms): 24 s (3,528 k-points) and 25 s (1,600 k-points) on 4 vCPUs."]}}